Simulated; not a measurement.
{"formula": "PbLu2Te4", "space_group": "P2/m", "property": "Bader charges", "method": {"name": "r²SCAN+rVV10, with Bader's analysis of the density", "program": "our DFT code", "known_error": "In our tests on over 100 crystals, our DFT code's and VASP's mean charges of an element differed by 0.01 e in the median, and by about 0.3 e at most, in perchlorates, where our DFT code's match a calculation with all the electrons."}, "notes": ["A Bader charge is not an oxidation state: in a salt it's usually smaller, and in an alloy it also counts how the atoms share the space.", "Our own script averages the atoms' charges, and gives any maximum of the density on a bond between two like atoms of a non-metal or metalloid to those atoms.", "The values leave out spin–orbit coupling.", "The remaining notes are on the crystal's structure and ground state.", "Without spin–orbit coupling, the gap in r²SCAN+rVV10 of a compound of Pb, Bi or Po can be far wider than the real one, as it is in PbTe and Bi₂Te₃.", "With spin–orbit coupling a gap in r²SCAN+rVV10 is usually too narrow, so it needn't be nearer the real one than the gap without."], "caution": "The crystal's structure or ground state is in some doubt; see the notes after the results.", "values": {"mean_charges_e": {"Pb": 0.87, "Lu": 1.8, "Te": -1.12}, "mean_basin_volumes_Å3": {"Pb": 26.5, "Lu": 15.9, "Te": 44.7}}, "structure": {"cell": {"a": 7.397, "b": 4.329, "c": 7.82, "beta": 107.68}, "sites": [["Pb", "1a", 0, 0, 0], ["Lu", "1f", 0, 0.5, 0.5], ["Lu", "1g", 0.5, 0, 0.5], ["Te", "2m", 0.2456, 0, 0.7294], ["Te", "2n", 0.2638, 0.5, 0.265]], "relaxed_in": "r²SCAN+rVV10", "starting_structure": "a calculated one, made by putting other elements into a structure from the Materials Project or the Crystallography Open Database and relaxing it with the learned potential PET-OMat"}, "ground_state": {"method": "r²SCAN+rVV10", "program": "our DFT code", "energy_above_hull_meV_per_atom": 37, "magnetic_order": "none"}, "notes_on_the_results": {"notes": ["The remaining notes are on the crystal's structure and ground state.", "Another structure of this formula, one built by analogy with a form of PbLu₂S₄, in space group Pnma, lies 9 meV per atom below the crystal."]}, "run_times": {"this_property": ["Our DFT code, r²SCAN+rVV10 single point with Bader charges (7 atoms, 168 k-points): 54 s on 4 vCPUs (Intel Xeon)."]}}